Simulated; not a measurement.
{"title": "First ligand exchange, on hydroxylated rutile SnO₂(110), with 4.7 terminal OH and 4.7 bridging OH per nm²: ZnMe₂ binds at O–H and loses Me as CH₄", "sort": "first ligand exchange", "process": "Steps of this sort occur in a precursor's half-cycle of atomic layer deposition. These molecules and this surface are one of many combinations that were calculated for comparison, and need not be a working process.", "equation": "O–H* + ZnMe₂ → O–ZnMe* + CH₄", "notation": "A star marks what is bound to the surface. Me is methyl.", "surface": "hydroxylated rutile SnO₂(110), with 4.7 terminal OH and 4.7 bridging OH per nm²", "molecules": ["ZnMe₂, dimethylzinc", "CH₄, methane"], "series": [{"series": "on several surfaces: ZnMe₂ binds at X–H and loses Me as CH₄", "what_changes": "the surface", "here": "hydroxylated rutile SnO₂(110), with 4.7 terminal OH and 4.7 bridging OH per nm²"}, {"series": "on hydroxylated rutile SnO₂(110), with 4.7 terminal OH and 4.7 bridging OH per nm²: ZnL₂ binds at O–H and loses L as HL", "what_changes": "the ligand L", "here": "Me"}], "method": {"slab": "The slab was cut from the bulk crystal, with 4 trilayers, of which the lowest 2 are held. Water was split on it, at places that were sought with the learned potential PET-MAD and ranked in r²SCAN+rVV10. Its back has the same ending, which is held too. The cell has r²SCAN+rVV10's own lattice constants. Binding on this face changes with the number of layers. On the bare slab, split water is bound about 0.1 eV (6%) more weakly than with five or six. For this record DFT relaxed all but the 90 held atoms of the slab's 180 (Sn₄₈H₂₄O₁₀₈), in a periodic cell of 11.71 by 11.71 Å at 70° (1.29 nm²) that is 30 Å high.", "dft": "Plane-wave PAW DFT in our DFT code, with a cutoff of 540 eV (around which the plane waves fade out), the Γ point alone, Gaussian smearing of 0.01 eV and a dipole correction. Each gas is one molecule in a box, at the same cutoff. Structures were converged on r²SCAN+rVV10's own forces, to 0.03 eV/Å unless a doubt says otherwise, by our optimiser, in which a learned potential only chooses the next point. Each energy is then a single point with a search for lower electronic states, magnetic ones included. The values in HSE06-D3(BJ), rev-vdW-DF2 and RPBE are such single points on r²SCAN+rVV10's structures, and not those methods' own minima or saddles. RPBE has no dispersion term, so can put a state that dispersion binds, as it does a large adsorbed molecule, far too high.", "search": "Paths were searched with the potential PET-MAD (PET-MAD-S 1.6, learned from r²SCAN without spin), with D3(BJ) added. From 28 choices of reacting atoms it relaxed 211 poses with the bonds half made, tried to climb from 32 of them to saddles, and drove the bonds from 20 other starts, and found 41 paths, repeats included. The choices were of these sorts: at an OH bonded to one Sn, with that group's own hydrogen; at an OH bonded to two Sn, with that group's own hydrogen; at an OH bonded to two Sn, with the proton of a neighbour, an OH bonded to one Sn; at an OH bonded to one Sn, with the proton of a neighbour, an OH bonded to one Sn; at an OH bonded to one Sn, with the proton of a neighbour, an OH bonded to two Sn; at an OH bonded to two Sn, with the proton of a neighbour, an OH bonded to two Sn; at an OH bonded to two Sn, with that group's own hydrogen, from a start that also touches an OH bonded to one Sn; at an OH bonded to one Sn, with that group's own hydrogen, from a start that also touches an OH bonded to two Sn; and 3 more. A second learned potential made 189 further searches for saddles and relaxed 200 poses of the adsorbed gas. The path that is given began as the second potential's proposal. 10 of the lowest paths were then tried in DFT. The record gives one that runs downhill from the gas if there is one, and otherwise the lowest, preferring those without side reactions. Each saddle has a negative curvature in DFT, and was followed down on both sides. A lower path, or another reaction altogether, may exist. Any barrier between the gas and the path's start wasn't searched for in DFT.", "zero_point_terms": "They are harmonic, from the vibrations of 16 atoms at and around the reacting bonds, with all the others held. Each is for r²SCAN+rVV10's own states, and needn't suit a method whose value is between others.", "warnings": "The optimiser's points go through the program's interface for dynamics, which can warn of a trajectory's energy whenever the search jumps to an unrelated structure. A real change of electronic state at a given structure shows against its single point, and is then listed as a doubt."}, "known_errors": ["This sort of step missed our check against measurements. Against 4 measured apparent activation energies, of silanes with silica's OH and of water with Al–CH₃, with zero-point terms added, r²SCAN+rVV10 was off by 0.27 eV on average (31% of their mean size), and too low in 2. On the same structures the error was 0.26 eV (30%) in HSE06-D3(BJ), 0.28 eV (33%) in rev-vdW-DF2, 0.48 eV (56%) in RPBE. Of 5 differences over 0.3 eV between those cases, r²SCAN+rVV10 had the right sign in 3, and was off by 0.45 eV (55%) on average. One reference was measured in supercritical CO₂, and one is our slope through two measured rates. No barrier of a metal precursor, or on a nitride, was checked. As a rough test of energies, one molecule's ligand exchanges in r²SCAN+rVV10 released this share of a whole cycle's measured heat, which includes the film's condensation: 72% for Al₂O₃.", "In 97 random steps of this kind, searched with one potential, a second search with twice the tries found a path more than 0.1 eV lower, or one with no barrier, in 16, where barriers averaged 0.9 eV. Three slower ones hadn't ended, and neither search can find a mechanism that wasn't among its routes.", "On our structures, mostly of non-metals, VASP's single points repeated 133 of r²SCAN+rVV10's barriers to 0.008 eV on average (1% of their mean size), and 159 reaction energies to 0.012 eV (1%). A finer k-mesh moved such values by under 0.01 eV on average (under 1%), and by 0.17 eV at most.", "Energies are electronic ones, extrapolated to no smearing, with no zero-point, thermal or entropy terms and no spin–orbit coupling. They hold for this slab and coverage, and the slab's size wasn't varied for this case."], "reacting_bonds": {"site_and_mechanism": "at an OH bonded to two Sn, with that group's own hydrogen, from a start that also touches an OH bonded to one Sn", "bonds_to_form": ["H168–C186", "Zn181–O160"], "bonds_to_break": ["O160–H168", "Zn181–C186"], "pairs_that_the_search_drew_together": ["Zn181–O171"]}, "outcome": "One saddle was found on the path.", "values": [{"quantity": "barrier", "definition": "The energy of the saddle less that of the path's start.", "eV": {"r²SCAN+rVV10": 0.37, "HSE06-D3(BJ)": 0.39, "rev-vdW-DF2": 0.44, "RPBE": 0.51}, "agreement": "The slab's 3 methods with dispersion span 0.07 eV, or 19% of r²SCAN+rVV10's value.", "zero_point_term_to_add_eV": {"r²SCAN+rVV10": -0.12}}, {"quantity": "saddle's energy from the gas", "definition": "The energy of the saddle less that of the reactants apart. It's negative where the saddle lies below the gas's level.", "eV": {"r²SCAN+rVV10": -0.14, "HSE06-D3(BJ)": -0.13, "rev-vdW-DF2": 0.13, "RPBE": 0.85}, "agreement": "The slab's 3 methods with dispersion disagree on the sign, and span 0.27 eV, or 193% of r²SCAN+rVV10's value. RPBE, without dispersion, has the opposite sign to r²SCAN+rVV10.", "zero_point_term_to_add_eV": {"r²SCAN+rVV10": -0.08}}, {"quantity": "reverse barrier", "definition": "The energy of the saddle less that of the path's end.", "eV": {"r²SCAN+rVV10": 1.71, "HSE06-D3(BJ)": 1.68, "rev-vdW-DF2": 1.64, "RPBE": 1.7}, "agreement": "The slab's 3 methods with dispersion span 0.07 eV, or 4% of r²SCAN+rVV10's value.", "zero_point_term_to_add_eV": {"r²SCAN+rVV10": -0.12}}, {"quantity": "largest rise", "definition": "Each method's own largest rise from one state to a later one, between the reactants and the products, among the states that it calculated. In r²SCAN+rVV10 it's from the path's start to the saddle.", "eV": {"r²SCAN+rVV10": 0.37, "HSE06-D3(BJ)": 0.39, "rev-vdW-DF2": 0.44, "RPBE": 0.85}, "agreement": "The slab's 3 methods with dispersion span 0.07 eV, or 19% of r²SCAN+rVV10's value.", "zero_point_term_to_add_eV": {"r²SCAN+rVV10": -0.12}}, {"quantity": "adsorption energy", "definition": "The energy of the path's start less that of the reactants apart. It's negative where the gas binds, before it reacts. Only places near the reacting sites were searched.", "eV": {"r²SCAN+rVV10": -0.51, "HSE06-D3(BJ)": -0.52, "rev-vdW-DF2": -0.31, "RPBE": 0.34}, "agreement": "The slab's 3 methods with dispersion agree on the sign, and span 0.21 eV, or 41% of r²SCAN+rVV10's value. RPBE, without dispersion, has the opposite sign to r²SCAN+rVV10.", "zero_point_term_to_add_eV": {"r²SCAN+rVV10": 0.04}}, {"quantity": "reaction energy", "definition": "The energy of the products apart less that of the reactants apart. It's negative where the step releases energy. The surface after was relaxed from this path's end, and may not be in its lowest form.", "eV": {"r²SCAN+rVV10": -1.67, "HSE06-D3(BJ)": -1.66, "rev-vdW-DF2": -1.41, "RPBE": -1.09}, "agreement": "The slab's 3 methods with dispersion agree on the sign, and span 0.26 eV, or 16% of r²SCAN+rVV10's value. RPBE, without dispersion, has the same sign as r²SCAN+rVV10.", "zero_point_term_to_add_eV": {"r²SCAN+rVV10": -0.01}}, {"quantity": "reaction energy before anything leaves", "definition": "The energy of the path's end less that of the reactants apart.", "eV": {"r²SCAN+rVV10": -1.85, "HSE06-D3(BJ)": -1.81, "rev-vdW-DF2": -1.51, "RPBE": -0.85}, "agreement": "The slab's 3 methods with dispersion agree on the sign, and span 0.34 eV, or 18% of r²SCAN+rVV10's value. RPBE, without dispersion, has the same sign as r²SCAN+rVV10.", "zero_point_term_to_add_eV": {"r²SCAN+rVV10": 0.05}}, {"quantity": "desorption energy of what leaves", "definition": "The energy of the products apart less that of the path's end. It includes the surface's relaxation afterwards, and no barrier to it was searched for.", "eV": {"r²SCAN+rVV10": 0.18, "HSE06-D3(BJ)": 0.16, "rev-vdW-DF2": 0.1, "RPBE": -0.24}, "agreement": "The slab's 3 methods with dispersion agree on the sign, and span 0.08 eV, or 44% of r²SCAN+rVV10's value. RPBE, without dispersion, has the opposite sign to r²SCAN+rVV10.", "zero_point_term_to_add_eV": {"r²SCAN+rVV10": -0.05}}], "rate_constants": {"about": "log₁₀ of rates in s⁻¹ over one saddle at one site, by harmonic transition-state theory. Each takes its method's energies, and r²SCAN+rVV10's quantum vibrations of the atoms that the zero-point terms cover, with those under 50 cm⁻¹ raised to that. The spread is that of the methods with dispersion. It isn't the whole error, since tunnelling, other paths, anharmonic motion and the other atoms' entropy are left out. None is given where a barrier is too low for the theory, or from a molecule that the method binds by under 3kT. They haven't been checked against measurements, and aren't rates of growth or etching.", "tables": [{"of": "From the gas over the saddle. It's for a free site and an ideal gas at 1 Torr, and holds while adsorbed molecules mostly desorb again. None is given where they would mostly fill the site.", "rates": [{"celsius": 100, "log10_per_second": {"r²SCAN+rVV10": 3.7, "HSE06-D3(BJ)": 3.5, "rev-vdW-DF2": -0.1, "RPBE": -9.7}, "spread_in_decades": 3.8}, {"celsius": 200, "log10_per_second": {"r²SCAN+rVV10": 3.2, "HSE06-D3(BJ)": 3.0, "rev-vdW-DF2": 0.2, "RPBE": -7.4}, "spread_in_decades": 3.0}, {"celsius": 300, "log10_per_second": {"r²SCAN+rVV10": 2.9, "HSE06-D3(BJ)": 2.8, "rev-vdW-DF2": 0.4, "RPBE": -5.9}, "spread_in_decades": 2.5}, {"celsius": 400, "log10_per_second": {"r²SCAN+rVV10": 2.7, "HSE06-D3(BJ)": 2.6, "rev-vdW-DF2": 0.6, "RPBE": -4.8}, "spread_in_decades": 2.1}]}, {"of": "From the path's start over the saddle. The molecule can desorb instead, so this doesn't rank gases by how readily they react.", "rates": [{"celsius": 100, "log10_per_second": {"r²SCAN+rVV10": 8.8, "HSE06-D3(BJ)": 8.5, "rev-vdW-DF2": 7.8, "RPBE": null}, "spread_in_decades": 1.0}, {"celsius": 200, "log10_per_second": {"r²SCAN+rVV10": 9.5, "HSE06-D3(BJ)": 9.3, "rev-vdW-DF2": 8.7, "RPBE": null}, "spread_in_decades": 0.8}, {"celsius": 300, "log10_per_second": {"r²SCAN+rVV10": 10.0, "HSE06-D3(BJ)": 9.8, "rev-vdW-DF2": 9.4, "RPBE": null}, "spread_in_decades": 0.6}, {"celsius": 400, "log10_per_second": {"r²SCAN+rVV10": 10.4, "HSE06-D3(BJ)": 10.2, "rev-vdW-DF2": 9.8, "RPBE": null}, "spread_in_decades": 0.6}]}, {"of": "Backwards from the path's end over the saddle. The molecule can desorb instead, so this doesn't rank gases by how readily they react.", "rates": [{"celsius": 100, "log10_per_second": {"r²SCAN+rVV10": -10.1, "HSE06-D3(BJ)": -9.7, "rev-vdW-DF2": null, "RPBE": null}}, {"celsius": 200, "log10_per_second": {"r²SCAN+rVV10": -5.6, "HSE06-D3(BJ)": null, "rev-vdW-DF2": null, "RPBE": null}}]}]}, "notes": ["A separate search over sites and conformers found no product of this equation alone that lies more than 0.05 eV below this path's."], "states": {"about": "All of these are r²SCAN+rVV10's, unless a key names another method. An atom's number is its place in the cell, and a bonded neighbour is any atom within about 1.3 times the sum of the covalent radii, which at a saddle can be a mere contact. Energies count from the surface before the step, with any arriving gas far away. An imaginary wavenumber is from DFT's curvature along a direction that the optimiser's model gave, so its size is a lower limit. Stiff vibrations are the harmonic ones above 1300 cm⁻¹, of the atoms around the reacting bonds alone. A slab's gap and edges are those of the whole thin slab at its k-points, surface states and underside included, so they aren't the material's own. Where a molecule has no bound empty level, its LUMO is a state of its box. The dipole is the whole cell's, and is positive where its positive end is on top.", "in_order": [{"state": "the surface before the step", "is": "a minimum", "lengths_Å": {"O160–H168": 1.0}, "stiff_vibrations_per_cm": [3004, 3736], "bonded_neighbours_Å": {"O160": "H168 1.00, Sn145 2.10, Sn150 2.11", "H168": "O160 1.00", "O171": "H180 0.97, Sn140 2.02"}, "bader_charges_e": {"O160": -1.27, "H168": 0.64, "O171": -1.24}, "gap_eV": {"r²SCAN+rVV10": 2.29, "HSE06-D3(BJ)": 3.39}, "band_edges_from_the_vacuum_eV": {"r²SCAN+rVV10": {"highest_filled": -7.49, "lowest_empty": -5.2}, "HSE06-D3(BJ)": {"highest_filled": -8.39, "lowest_empty": -4.99}}, "dipole_e_Å": 0.0}, {"state": "the arriving gas", "is": "a molecule of ZnC₂H₆", "lengths_Å": {"Zn181–C186": 1.91}, "bonded_neighbours_Å": {"Zn181": "C186 1.91, C182 1.91", "C186": "H187 1.09, H189 1.09, H188 1.09, Zn181 1.91"}, "bader_charges_e": {"Zn181": 0.8, "C186": -0.37}, "homo_lumo_gap_eV": {"r²SCAN+rVV10": 5.9, "HSE06-D3(BJ)": 6.17}}, {"state": "the path's start", "is": "a minimum", "energy_eV": -0.51, "lengths_Å": {"H168–C186": 2.72, "Zn181–O160": 3.91, "O160–H168": 0.99, "Zn181–C186": 1.94, "Zn181–O171": 2.31}, "bonded_neighbours_Å": {"O160": "H168 0.99, Sn150 2.10, Sn145 2.10", "H168": "O160 0.99", "O171": "H180 0.98, Sn140 2.04", "Zn181": "C186 1.94, C182 1.95", "C186": "H188 1.09, H187 1.09, H189 1.09, Zn181 1.94"}, "bader_charges_e": {"O160": -1.27, "H168": 0.64, "O171": -1.26, "Zn181": 0.88, "C186": -0.37, "sum over the atoms from the gas": 0.01}, "gap_eV": {"r²SCAN+rVV10": 0.67, "HSE06-D3(BJ)": 1.36}, "dipole_e_Å": -0.19}, {"state": "the saddle", "is": "a saddle", "energy_eV": -0.14, "lengths_Å": {"H168–C186": 1.47, "Zn181–O160": 2.96, "O160–H168": 1.18, "Zn181–C186": 2.08, "Zn181–O171": 2.0}, "angles_deg": {"O160–H168–C186": 163, "Zn181–C186–H168": 70, "H168–O160–Zn181": 34, "C186–Zn181–O160": 60}, "imaginary_wavenumber_per_cm": 861, "bonded_neighbours_Å": {"O160": "H168 1.18, Sn145 2.05, Sn150 2.05", "H168": "O160 1.18", "O171": "H180 0.98, Zn181 2.00, Sn140 2.05", "Zn181": "C182 1.94, C186 2.08, O171 2.00", "C186": "H189 1.09, H187 1.09, H188 1.10, Zn181 2.08"}, "bader_charges_e": {"O160": -1.28, "H168": 0.5, "O171": -1.26, "Zn181": 1.0, "C186": -0.45}, "gap_eV": {"r²SCAN+rVV10": 1.35, "HSE06-D3(BJ)": 2.11}, "dipole_e_Å": 0.12}, {"state": "the path's end", "is": "a minimum", "energy_eV": -1.85, "lengths_Å": {"H168–C186": 1.09, "Zn181–O160": 1.95, "O160–H168": 2.93, "Zn181–C186": 3.16, "Zn181–O171": 2.01}, "bonded_neighbours_Å": {"O160": "Zn181 1.95, Sn145 2.05, Sn150 2.05", "H168": "C186 1.09", "O171": "H180 0.97, Zn181 2.01, Sn140 2.06", "Zn181": "C182 1.93, O160 1.95, O171 2.01", "C186": "H189 1.09, H187 1.09, H168 1.09, H188 1.09"}, "bader_charges_e": {"O160": -1.29, "H168": 0.0, "O171": -1.25, "Zn181": 1.07, "C186": 0.0}, "gap_eV": {"r²SCAN+rVV10": 1.61, "HSE06-D3(BJ)": 2.36}, "dipole_e_Å": 0.1}, {"state": "the surface after the step", "is": "a minimum", "lengths_Å": {"Zn181–O160": 1.93, "Zn181–O171": 2.01}, "stiff_vibrations_per_cm": [1451, 1453, 3033, 3110, 3120, 3656], "bonded_neighbours_Å": {"O160": "Zn181 1.93, Sn145 2.05, Sn150 2.05", "O171": "H180 0.97, Zn181 2.01, Sn140 2.06", "Zn181": "C182 1.92, O160 1.93, O171 2.01"}, "bader_charges_e": {"O160": -1.29, "O171": -1.25, "Zn181": 1.06}, "gap_eV": {"r²SCAN+rVV10": 1.64, "HSE06-D3(BJ)": 2.39}, "band_edges_from_the_vacuum_eV": {"r²SCAN+rVV10": {"highest_filled": -6.77, "lowest_empty": -5.13}, "HSE06-D3(BJ)": {"highest_filled": -7.36, "lowest_empty": -4.97}}, "dipole_e_Å": 0.04}, {"state": "the leaving gas", "is": "a molecule of CH₄", "lengths_Å": {"H168–C186": 1.09}, "bonded_neighbours_Å": {"H168": "C186 1.09", "C186": "H188 1.09, H189 1.09, H168 1.09, H187 1.09"}, "bader_charges_e": {"H168": 0.0, "C186": 0.02}, "homo_lumo_gap_eV": {"r²SCAN+rVV10": 9.74, "HSE06-D3(BJ)": 10.18}}]}, "structures": {"about": "Positions in Å of the reacting groups and the atoms that hold them, with the vacuum along +z. The slab is periodic in its plane, so two bonded atoms may be printed a cell apart. The minima and saddles are r²SCAN+rVV10's.", "the path's start": "Sn140 4.50 -0.86 18.52; Sn145 3.90 2.79 18.44; Sn150 1.28 0.96 18.42; O160 2.65 1.77 19.79; H168 3.14 1.06 20.27; O171 4.12 -0.52 20.49; H180 3.43 -1.15 20.77; Zn181 5.10 0.26 22.43; C182 6.69 -0.86 22.48; H183 6.92 -1.35 21.53; H184 6.49 -1.66 23.20; H185 7.60 -0.36 22.84; C186 3.71 1.52 22.89; H187 2.71 1.10 22.73; H188 3.77 1.80 23.95; H189 3.77 2.44 22.31", "the saddle": "Sn140 4.50 -0.88 18.53; Sn145 3.89 2.79 18.48; Sn150 1.30 0.97 18.45; O160 2.62 1.81 19.76; H168 2.62 1.48 20.89; O171 4.22 -0.84 20.56; H180 3.45 -1.42 20.71; Zn181 4.18 0.58 21.96; C182 5.69 0.87 23.15; H183 6.51 0.16 23.01; H184 5.33 0.74 24.18; H185 6.10 1.88 23.09; C186 2.21 1.19 22.27; H187 1.22 1.09 21.83; H188 2.24 0.35 23.00; H189 2.24 2.11 22.84", "the path's end": "Sn140 4.50 -0.88 18.50; Sn145 3.87 2.79 18.45; Sn150 1.31 0.97 18.47; O160 2.67 1.79 19.77; H168 1.04 1.33 22.17; O171 4.23 -0.69 20.53; H180 3.60 -1.39 20.80; Zn181 3.69 1.09 21.28; C182 4.38 1.87 22.90; H183 5.21 1.29 23.30; H184 3.60 1.93 23.66; H185 4.74 2.89 22.71; C186 0.98 0.44 22.79; H187 -0.04 0.07 22.77; H188 1.64 -0.34 22.39; H189 1.28 0.67 23.81"}, "run_times": ["search for the step's paths with the learned potential PET-MAD and D3(BJ) (189 atoms): 6,522 s on 16 vCPUs (Intel Xeon).", "first guesses at the step's saddles with the learned potential PET-MAD and D3(BJ) (189 atoms): 480 s on 16 vCPUs (Intel Xeon).", "searches for saddles and their ends with a learned potential, and not DFT, 3 runs (189 atoms): 35 to 183 s each on one shared H100.", "turning groups about their bonds, with no energies: 4 s on 4 vCPUs (AMD EPYC).", "relaxations with a learned potential, and not DFT, 2 runs (184 to 189 atoms): 41 to 45 s each on one shared H100.", "checks of the proposed structures with the learned potential PET-MAD and D3(BJ), 2 runs (189 atoms): 64 to 325 s each on 8 vCPUs (AMD EPYC).", "r²SCAN+rVV10 relaxation in our DFT code, with the learned potential PET-MAD choosing the steps, 10 runs (180 to 189 atoms): 73 to 415 s each on 16 vCPUs (AMD EPYC, Intel Xeon).", "r²SCAN+rVV10 single point in our DFT code, with a search for lower electronic states, 13 runs (180 to 189 atoms): 93 to 403 s each on 16 vCPUs (AMD EPYC, Intel Xeon, Intel Xeon 6975P-C).", "r²SCAN+rVV10 relaxation of a molecule in our DFT code, with the learned potential PET-MAD choosing the steps, 3 runs (5 to 9 atoms): 15 to 25 s each on 8 vCPUs (AMD EPYC, Intel Xeon).", "r²SCAN+rVV10 single point of a molecule in our DFT code, with a search for lower electronic states, 3 runs (5 to 9 atoms): 17 to 20 s each on 8 vCPUs (AMD EPYC, AMD EPYC 9755).", "r²SCAN+rVV10 search for saddles and their ends in our DFT code, with the learned potential PET-MAD choosing the steps (189 atoms): 8,570 s on 16 vCPUs (Intel Xeon).", "search for the lowest product with the learned potential PET-MAD and D3(BJ) (189 atoms): 702 s on 16 vCPUs (AMD EPYC).", "rev-vdW-DF2 single point of a molecule in our DFT code, with a search for lower electronic states, 2 runs (5 to 9 atoms): 15 to 28 s each on 8 vCPUs (AMD EPYC, AMD EPYC 9755).", "RPBE single point of a molecule in our DFT code, with a search for lower electronic states, 2 runs (5 to 9 atoms): 7 to 8 s each on 8 vCPUs (AMD EPYC, AMD EPYC 9755).", "HSE06-D3(BJ) single point of a molecule in our DFT code, with a search for lower electronic states, 2 runs (5 to 9 atoms): 14 to 16 s each on 8 vCPUs (AMD EPYC, AMD EPYC 9755).", "rev-vdW-DF2 single point in our DFT code, with a search for lower electronic states (180 atoms): 75 s on 16 vCPUs (AMD EPYC).", "RPBE single point in our DFT code, with a search for lower electronic states (180 atoms): 93 s on 16 vCPUs (Intel Xeon Platinum 8488C).", "HSE06-D3(BJ) single point in our DFT code, with a search for lower electronic states (180 atoms): 826 s on 16 vCPUs (Intel Xeon).", "rev-vdW-DF2 single points on 4 structures in our DFT code, with a search for lower electronic states (189 atoms): 291 s on 16 vCPUs (AMD EPYC).", "RPBE single points on 4 structures in our DFT code, with a search for lower electronic states (189 atoms): 375 s on 16 vCPUs (AMD EPYC 9755).", "HSE06-D3(BJ) single points on 4 structures in our DFT code, with a search for lower electronic states (189 atoms): 75 s on one H100.", "r²SCAN+rVV10 force constants by finite differences in our DFT code, 5 runs (180 to 189 atoms): 629 to 3,210 s each on 16 vCPUs (AMD EPYC, Intel Xeon).", "r²SCAN+rVV10 force constants by finite differences in our DFT code, 2 runs (5 to 9 atoms): 122 to 327 s each on 8 vCPUs (AMD EPYC 9755, Intel Xeon)."]}